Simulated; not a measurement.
{"formula": "Ca6TeSe5", "space_group": "C2/m", "property": "spin–orbit splittings at the band edges", "method": {"name": "r²SCAN with spin–orbit coupling", "program": "dft", "known_error": "In our tests on 11 semiconductors with no atom heavier than tellurium, r²SCAN's split-off energies were typically 5% under the measured ones (in Carrier and Wei, arXiv:cond-mat/0403409), while its gaps are usually too narrow, and its spin splittings have had only one test against measurement (Sakano et al., arXiv:1205.3005)."}, "notes": ["The bands, and so the gap, were made self-consistent with spin–orbit coupling, with no atom moved.", "The crystal has an inversion, which with time reversal keeps every level twofold, so no band's spins are split.", "Coordinates of k are in the reciprocal axes of the conventional cell.", "The remaining notes are on the crystal's structure and ground state.", "The gap in r²SCAN+rVV10 is typically 20 to 30% too narrow, by our tests.", "With spin–orbit coupling a gap in r²SCAN+rVV10 is usually too narrow, so it needn't be nearer the real one than the gap without."], "structure": {"cell": {"a": 7.333, "b": 12.696, "c": 7.328, "beta": 109.5}, "sites": [["Ca", "4i", 0.2591, 0, 0.7443], ["Ca", "8j", 0.2427, 0.3277, 0.7452], ["Te", "2a", 0, 0, 0], ["Se", "2d", 0, 0.5, 0.5], ["Se", "4g", 0, 0.3334, 0], ["Se", "4h", 0, 0.1649, 0.5]], "relaxed_in": "r²SCAN+rVV10", "starting_structure": "a calculated one from the Alexandria database"}, "values": {"r²SCAN_gap_without_the_coupling_eV": 2.31, "r²SCAN_gap_with_the_coupling_eV": 2.15, "valence_top_at": "Γ", "conduction_bottom_at": "zone-boundary point k = (0.5, 0.5, −0.5)", "valence_split_off_energy_eV": 0.52, "valence_spin_splitting_meV": 0, "valence_spin_splitting_coefficient_α_eV_Å": 0, "conduction_spin_splitting_meV": 0, "conduction_spin_splitting_coefficient_α_eV_Å": 0}, "ground_state": {"method": "r²SCAN+rVV10", "program": "dft", "energy_above_hull_meV_per_atom": 16, "magnetic_order": "none"}, "notes_on_the_results": {"notes": ["Without the coupling, the valence edge at Γ has three levels within 32 meV. With it, the second pair of levels there lies 20 meV lower than the first, and the third 534 meV lower. That fits one threefold level which the crystal field has split, with a split-off energy of 524 meV, though the levels' orbitals weren't examined.", "Without the coupling, the conduction edge isn't a threefold level that lies clear of the other bands, so it gets no split-off energy."]}, "run_times": {"this_property": ["r²SCAN single point, 2 runs (12 atoms): 16 s (36 k-points) and 24 s (5×5×5 k-mesh) on 4 vCPUs (AMD EPYC).", "r²SCAN single point with band energies (12 atoms, 36 k-points, bands at 84 k-points): 14 s on 16 vCPUs (AMD EPYC).", "r²SCAN single point with band energies (12 atoms, 36 k-points, bands at 33 k-points): 23 s on 4 vCPUs (AMD EPYC).", "r²SCAN+SOC single point with band energies (12 atoms, 36 k-points, with a search for the band edges over many further k-points): 21 s on 16 vCPUs (AMD EPYC).", "Together these used 14 vCPU-minutes."]}}